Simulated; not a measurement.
{"formula": "NaGeAsO5", "space_group": "C2/c", "property": "effective masses", "method": {"name": "r²SCAN without spin–orbit coupling or phonons, as the bare bands' conductivity masses, averaged over each edge's carriers at 300 K", "program": "The DFT code and BoltzTraP2 26.3.1", "known_error": "We have no test on bands as narrow as its holes', whose masses depend strongly on the functional, and whose real carriers often hop as small polarons, while in our tests the electrons' masses of 12 semiconductors were 8% off HSE06's."}, "notes": ["A carrier's mass is the harmonic mean over directions.", "The distance to the next band is the least at one k-point, among the states within 0.1 eV of the edge.", "The remaining notes are on the crystal's structure and ground state.", "The gap in r²SCAN is typically 20 to 30% too narrow, by our tests."], "caution": "The crystal's structure or ground state is in some doubt; see the notes after the results.", "values": {"electron_mass_mₑ": 0.4, "electron_masses_by_direction_mₑ": {"normal to the ab plane": 0.37, "along b": 0.38, "along a": 0.44}, "electron_density_of_states_mass_mₑ": 0.39, "effective_density_of_conduction_states_at_300_K_per_cm3": 6.1e+18, "conduction_bottom_at": "Γ", "distance_to_the_next_conduction_band_eV": 2.74, "hole_mass_mₑ": 3.1, "hole_masses_by_direction_mₑ": {"at 7° from the normal to the ab plane": 1.5, "along b": 5.8, "at 7° from a": 7.6}, "hole_density_of_states_mass_mₑ": 5.7, "effective_density_of_valence_states_at_300_K_per_cm3": 3.4e+20, "valence_top_at": "Γ", "distance_to_the_next_valence_band_eV": 0.21}, "structure": {"cell": {"a": 6.455, "b": 8.625, "c": 6.822, "beta": 114.02}, "sites": [["Na", "4e", 0, 0.3329, 0.25], ["Ge", "4e", 0, 0.6902, 0.25], ["As", "4a", 0, 0, 0], ["O", "4e", 0, 0.0707, 0.25], ["O", "8f", 0.1083, 0.1935, 0.6033], ["O", "8f", 0.2026, 0.436, 0.9278]], "relaxed_in": "r²SCAN", "starting_structure": "a calculated one from the Open Quantum Materials Database"}, "ground_state": {"method": "r²SCAN", "program": "dft", "energy_above_hull_meV_per_atom": 58, "magnetic_order": "none"}, "notes_on_the_results": {"notes": ["The remaining notes are on the crystal's structure and ground state.", "The crystal lies 58 meV per atom above another structure of this formula, one from Alexandria in space group C2/c too but with its atoms arranged differently."]}, "run_times": {"this_property": ["r²SCAN single point with band energies, 5 runs (16 atoms, 63 k-points): from 8 s (bands at 93 k-points) to 20 s (bands at 288 k-points) on 16 vCPUs, summing to 70 s.", "r²SCAN single point with band energies (16 atoms, 63 k-points, bands at 1 k-point): 13 s on 4 vCPUs (Intel Xeon).", "BoltzTraP2, band interpolation and Boltzmann transport (16 atoms, 4 bands, 612 irreducible k-points): 12 s on 4 vCPUs (AMD EPYC).", "Together these used 20 vCPU-minutes."]}}